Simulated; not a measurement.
{"formula": "Ba2CuAgSb2", "space_group": "P-6m2", "property": "band gap", "method": {"name": "HSE06, without phonons or spin–orbit coupling, but for the values that name the coupling", "program": "dft", "known_error": "In our tests on 80 compounds of Cu or Ag, HSE06 missed the measured gap by 0.35 eV on average, and was usually too narrow."}, "notes": ["The change that spin–orbit coupling makes to the gap is from HSE06 made self-consistent with it."], "structure": {"cell": {"a": 4.724, "c": 9.33}, "sites": [["Ba", "2g", 0, 0, 0.2481], ["Cu", "1c", "1/3", "2/3", 0], ["Ag", "1f", "2/3", "1/3", 0.5], ["Sb", "1d", "1/3", "2/3", 0.5], ["Sb", "1e", "2/3", "1/3", 0]], "relaxed_in": "r²SCAN+rVV10", "starting_structure": "a calculated one from the Open Quantum Materials Database"}, "values": {"band_gap_eV": 0.43, "gap_type": "indirect", "valence_top_at": "Γ", "conduction_bottom_at": "M", "least_direct_gap_eV": 0.91, "least_direct_gap_at": "Γ", "band_gap_with_spin_orbit_eV": 0.24, "least_direct_gap_with_spin_orbit_eV": 0.73}, "ground_state": {"method": "r²SCAN+rVV10", "program": "dft", "energy_above_hull_meV_per_atom": 18, "band_gap_eV": 0.16, "band_gap_with_spin_orbit_eV": 0.0, "magnetic_order": "none"}, "run_times": {"this_property": ["HSE06 single point with band energies, 2 runs (6 atoms, 108 k-points): 26 s (bands at 2 k-points) and 30 s (bands at 3 k-points) on 16 vCPUs (AMD EPYC).", "HSE06 single point (6 atoms, 32 k-points): 11 s on 16 vCPUs (AMD EPYC).", "HSE06+SOC single point (6 atoms, 32 k-points): 61 s on 16 vCPUs (AMD EPYC).", "Together these used 34 vCPU-minutes."]}}